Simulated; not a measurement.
{"formula": "Mn5Pd15B", "space_group": "P4/mmm", "property": "magnetic ground state among collinear orders", "method": {"name": "r²SCAN", "program": "dft", "known_error": "On metals of V to Ni other than oxides and halides in our tests, it told rightly whether a magnet has a net moment or is an antiferromagnet in 82 of 96, made strong magnets' net moments 14% too large on average, and gave moments to 13 of 22 that have no magnetic order. Its competing phases and elements may have used any of our builds. Put on one zero, their energies agreed within 0.13 meV per atom in nine of ten, but about one magnetic run in fifty ended in another state."}, "notes": ["The moments are spins alone, and a site's is that within a sphere whose radius is about 0.4 of its atom's shortest bond.", "A label such as Mn1 counts that element's sites, in the structure's order.", "Moments that are too large can reverse the polarisation's sign, as they do in iron.", "In our tests r²SCAN made most magnetic metals' net moments too large, a few by over half. A weak moment can be several times too large, and even a large one may not be real."], "caution": "Some of these results are doubtful; see the notes after them.", "structure": {"cell": {"a": 4.033, "c": 19.008}, "sites": [["Mn", "1a", 0, 0, 0], ["Mn", "2g", 0, 0, 0.1958], ["Mn", "2g", 0, 0, 0.3901], ["Pd", "1c", 0.5, 0.5, 0], ["Pd", "2e", 0, 0.5, 0.5], ["Pd", "2h", 0.5, 0.5, 0.1953], ["Pd", "2h", 0.5, 0.5, 0.3924], ["Pd", "4i", 0, 0.5, 0.0975], ["Pd", "4i", 0, 0.5, 0.2939], ["B", "1d", 0.5, 0.5, 0.5]], "relaxed_in": "r²SCAN", "starting_structure": "a calculated one from the Materials Project"}, "values": {"magnetic_order": "ferromagnetic", "kind_of_order_is_decided_in_this_method": false, "net_moment_μB_per_formula_unit": 23.92, "magnetisation_T": 0.9, "site_moments_μB": {"Mn1": 4.21, "Mn2": 4.21, "Mn3": 4.29, "Pd1": 0.22, "Pd2": 0.07, "Pd3": 0.18, "Pd4": 0.1, "Pd5": 0.22, "Pd6": 0.18}, "spin_polarisation_at_fermi_level_percent": -26, "list_of_orders": [{"order": "spins opposed in none of the Mn2–Mn3 pairs at 3.69 Å, half of the Mn1–Mn2 pairs at 3.72 Å, none of the Mn1–Mn1 pairs at 4.03 Å and all of the Mn3–Mn3 pairs at 4.18 Å", "energy_meV_per_magnetic_atom": -0.3}, {"order": "parallel spins", "energy_meV_per_magnetic_atom": 0}, {"order": "spins opposed in none of the Mn2–Mn3 pairs at 3.69 Å, none of the Mn1–Mn2 pairs at 3.72 Å, none of the Mn1–Mn1 pairs at 4.03 Å and all of the Mn3–Mn3 pairs at 4.18 Å", "energy_meV_per_magnetic_atom": 5.7}, {"order": "spins opposed in all of the Mn2–Mn3 pairs at 3.69 Å, none of the Mn1–Mn2 pairs at 3.72 Å, none of the Mn1–Mn1 pairs at 4.03 Å and all of the Mn3–Mn3 pairs at 4.18 Å", "energy_meV_per_magnetic_atom": 13.1}]}, "ground_state": {"method": "r²SCAN", "program": "dft", "energy_above_hull_meV_per_atom": 45}, "notes_on_the_results": {"notes": ["By their coarse meshes of k-points, the list's energies can be several meV off.", "The polarisation is averaged over about 0.1 eV, and is negative since it favours the minority spin.", "The magnetic order is undecided, since the lowest states are too close to rank with confidence. One of them has a net moment of 5.0 μB per formula unit, and the values are for another.", "This is the lowest state found from 26 collinear starts. The list's distances and energies, per Mn, are from rougher runs with fewer k-points, on the structure relaxed from parallel spins. With the full k-points, and relaxed only where that promised a gain, the best other state lies 1.4 meV per Mn higher. The list leaves out further states, from +7.3 up."]}}